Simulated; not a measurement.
{"formula": "V5Zn", "space_group": "Cmmm", "property": "plasma frequency and Fermi velocity", "method": {"name": "r²SCAN", "program": "The DFT code and BoltzTraP2 26.3.1", "known_error": "In our tests on 28 metals, its plasma frequencies missed the measured ones by 13% in the median and were mostly too high, most of all in the magnets Fe and FeSn, at 1.7 and 2.6 times the measured."}, "notes": ["BoltzTraP2 interpolated the bands from 520 irreducible k-points. The sums over the Fermi surface are at 300 K, without spin–orbit coupling. The plasma frequency is Drude's, unscreened. All electrons are taken to have one mean free path λ, which isn't calculated. Correlations that make electrons heavier are left out.", "These are the figures of the magnetic order that is given, and can change much with that order.", "The remaining notes are on the crystal's structure and ground state.", "r²SCAN's large moments on V made several metals' volumes over 5% too large in our tests."], "caution": "The crystal's structure or ground state is in some doubt; see the notes after the results.", "values": {"plasma_frequency_eV": 2.84, "rms_fermi_velocity_1e5_m_per_s": 2.31, "resistivity_times_mean_free_path_1e-16_ohm_m2": 15.3, "lowest_plasma_frequency_eV": 2.21, "highest_plasma_frequency_eV": 3.65, "resistivity_times_mean_free_path_along_best_axis_1e-16_ohm_m2": 9.76, "resistivity_times_mean_free_path_along_worst_axis_1e-16_ohm_m2": 24.2}, "structure": {"cell": {"a": 4.284, "b": 12.432, "c": 3.088}, "sites": [["V", "2a", 0, 0, 0], ["V", "4i", 0, 0.3249, 0], ["V", "4j", 0, 0.1629, 0.5], ["Zn", "2c", 0.5, 0, 0.5]], "relaxed_in": "r²SCAN", "starting_structure": "a calculated one from the Alexandria database"}, "ground_state": {"method": "r²SCAN", "program": "dft", "energy_above_hull_meV_per_atom": 10, "magnetic_order": "antiferromagnetic"}, "notes_on_the_results": {"notes": ["The plasma frequency is 3.65 eV along c, 2.46 along a and 2.21 along b, with a root mean square of 2.84. On their own k-mesh, these sums have 0.80 states per eV and atom at the Fermi level.", "The resistivity times λ is 9.76 × 10⁻¹⁶ Ω m² along c, 19.2 along a and 24.2 along b, with a harmonic mean of 15.3.", "The remaining notes are on the crystal's structure and ground state.", "Only some starts reach its moments, and DFT often gives such a metal moments that the real one lacks, so this one's may not be real."]}, "run_times": {"this_property": ["r²SCAN single point with band energies, 5 runs (12 atoms, 540 k-points, spin-polarised): from 27 s (bands at 77 k-points) to 54 s (bands at 520 k-points) on 16 vCPUs (AMD EPYC), summing to 3.2 min.", "BoltzTraP2, band interpolation and Boltzmann transport, 3 runs (12 atoms, 18 bands): from 6 s (77 irreducible k-points) to 7 s (520 irreducible k-points) on 4 vCPUs (Intel Xeon), summing to 19 s.", "Together these used 52 vCPU-minutes."]}}